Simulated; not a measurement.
{"formula": "Mg4Pd5Bi", "space_group": "P4/mmm", "property": "optical response and colour of a metal", "method": {"name": "r²SCAN", "program": "dft", "known_error": "In our tests on 21 metals, its reflectance near 633 nm missed the measured one by 4 percentage points in the median, but by 19 to 28 in copper, TiN and AuAl₂, and in an earlier test by 38 in VN."}, "notes": ["The spectrum is that of independent particles, without local fields or spin–orbit coupling. The free electrons' damping isn't calculated, but taken as 0.1 eV. The transitions between bands are smeared by 0.1 eV, and their lifetimes, which would smooth peaks and dips, are left out.", "A reflectance is a flat surface's at normal incidence, and the colour is that of its mirror reflection in daylight. They and ε are means over polarisations. The film is free-standing and has that mean ε, and the sunlight is AM1.5G. The sphere is far smaller than the wavelength, and a value for a range is a mean over photon energy.", "The lowest plasmon is taken as the first energy at which ε₁ rises through zero with an ε₂ under 2, or under 5 if that zero is sharp. The strongest peak of energy loss can lie far higher. Over 8 eV ε₁ often grazes zero, so the plasmon can be many eV wide, and another zero could have counted. Its energy hasn't been tested against measurement."], "structure": {"cell": {"a": 3.229, "c": 16.12}, "sites": [["Mg", "2g", 0, 0, 0.0943], ["Mg", "2g", 0, 0, 0.2846], ["Pd", "1c", 0.5, 0.5, 0], ["Pd", "2h", 0.5, 0.5, 0.1882], ["Pd", "2h", 0.5, 0.5, 0.3754], ["Bi", "1b", 0, 0, 0.5]], "relaxed_in": "r²SCAN", "starting_structure": "a calculated one from the Alexandria database"}, "values": {"unscreened_plasma_energy_of_free_electrons_eV": 5.75, "least_unscreened_plasma_energy_over_polarisations_eV": 4.74, "polarisation_of_plasmon_and_onset": "across c", "lowest_plasmon_eV": 13.87, "interband_onset_eV": null, "reflectance_percent": {"450 nm": 55, "550 nm": 62, "633 nm": 68, "650 nm": 69}, "permittivity_at_633_nm": {"ε1": -11, "ε2": 13}, "interband_ε2": {"0.5 eV": 84, "0.75 eV": 37, "1 eV": 25, "1.25 eV": 20, "1.5 eV": 18, "2 eV": 12, "3 eV": 8.0, "5 eV": 5.8}, "plasmonic_quality_−ε1/ε2_at_633_nm": 0.83, "colour_CIELAB": {"L*": 83, "a*": 2, "b*": 7, "C*": 7}, "sunlight_absorbed_by_an_opaque_piece_percent": 30, "daylight_through_a_10_nm_film_percent": 34, "width_of_hyperbolic_range_eV": 0.0, "absorption_of_a_small_sphere_in_water_um2_per_um3": {"400 to 700 nm": 24, "700 to 1350 nm": 4.3}, "mean_interband_ε2_from_800_to_2500_nm": 31}, "ground_state": {"method": "r²SCAN", "program": "dft", "energy_above_hull_meV_per_atom": 35, "magnetic_order": "none"}, "notes_on_the_results": {"notes": ["The free electrons' plasma energy is 5.75 eV (6.2 across c and 4.7 along c). The plasmon is given for light polarised across c, where the crystal conducts best. That polarisation's ε₁ first rises through zero at 8.64 eV, but with an ε₂ of 2.2 that is too damped to count as a plasmon. With such a loss a zero counts only if its width is under a fifth of its energy, and this one's width is 5.79 eV. The lowest zero that is sharp, or has little loss, is the plasmon at 13.87 eV.", "For light polarised across c, the ε₂ of the transitions between bands is already over 1 at 0.3 eV, the lowest energy that is looked at, so no onset is given. A clear window, in which it stays under 1 just above the plasmon, is looked for only where the plasmon lies under 5 eV.", "At 633 nm, by axis, ε is −13 + 12i across c and −6.8 + 15i along c. Depending on the polarisation, it reflects 72% across c and 60% along c, a contrast of 12 points.", "The absorption of a small sphere of it in water has no strong, clear peak between 0.5 and 5 eV, but rises to 85 μm² per μm³ by 5 eV. The sphere's plasmon needs ε₁ near −3.5 and a small ε₂."]}, "run_times": {"this_property": ["r²SCAN single point with independent-particle optics (10 atoms, 392 k-points, 152 bands, k·p interpolation between the k-points): 91 s on 4 vCPUs (AMD EPYC)."]}}